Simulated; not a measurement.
{"formula": "BaDy2PdO5", "space_group": "P4/mbm", "property": "point defect", "of": {"defect": "O vacancy", "site": ["O", "2b", 0, 0, 0.5]}, "method": {"name": "r²SCAN supercell at one k-point, searched from several starting structures in PBEsol, corrected for its size, and set against HSE06's band edges", "program": "VASP 6.6.1, with our DFT code for the band edges and the permittivity, and pydefect 0.10.1 for the correction", "known_error": "Seven anion vacancies' levels were 0.6 eV from measured ones on average; formation energies were 0.5 eV off for Schottky and Frenkel pairs, nearly all in halides, and a like calculation of neutral oxygen vacancies was 0.8 eV off."}, "notes": ["The remaining notes are on the crystal's structure and ground state.", "Dy is calculated as trivalent, with its 4f electrons held in the core, so their moment and levels are left out. Its PAW file is pslibrary's, regenerated with an added f projector that was set by agreement with VASP.", "The gap in r²SCAN is usually too narrow, but the 4f levels that are left out, above all Pr's and Tb's, can really lie inside a wide gap, and make the real one narrower still."], "caution": "Some of these results are doubtful; see the notes after them.", "values": {"stable_charges": null, "transition_levels": null, "formation_energy_with_fermi_level_at_valence_band_top_eV": null, "formation_energy_with_fermi_level_in_mid_gap_eV": null}, "structure": {"cell": {"a": 6.512, "c": 5.855}, "sites": [["Ba", "2a", 0, 0, 0], ["Dy", "4h", 0.1731, 0.6731, 0.5], ["Pd", "2d", 0, 0.5, 0], ["O", "2b", 0, 0, 0.5], ["O", "8k", 0.3591, 0.8591, 0.259]], "relaxed_in": "r²SCAN", "starting_structure": "a measured one from the Crystallography Open Database"}, "ground_state": {"method": "r²SCAN", "program": "our DFT code", "energy_above_hull_meV_per_atom": 0, "magnetic_order_without_4f_moments": "none"}, "notes_on_the_results": {"notes": ["Charges from +2 to 0 were calculated, in a supercell of 72 atoms whose images lie 10.9 Å apart. There, at one mean-value k-point, away from Γ, VASP relaxed eight defect structures with PBEsol, and then, with r²SCAN, the best at each charge that the defect held. A relaxation stops, often at its first step in the second functional, once it is predicted to gain under 4 meV more in the first or 8 meV in the second, and that gain is counted. One that runs out of steps may have up to 50 meV left. The size correction (after Kumagai and Oba) uses a static permittivity of 23. Of two sites it is on the one that is lowest at a charge of +2, by 1.86 eV in PBEsol. Its other charges were started only there, and on another site its levels may differ.", "The band edges are HSE06's, by our DFT code, 3.9 eV apart. Aligned by the mean electrostatic potential, HSE06's valence-band top lies 0.80 eV below r²SCAN's, and its conduction-band bottom 0.60 eV above r²SCAN's, whose gap is 2.49 eV with the supercell's settings. The 4f electrons of Dy are held in the core, so any band edge, level or trapping that they would bring is left out. Unless it is said below, a deep level stays put while those edges move, so its depth changes by that edge's shift.", "The defect's levels aren't settled, since at a charge of 0 a run didn't finish or didn't settle.", "The study goes on without counting those runs of the defect, so none of the numbers below is settled. As the Fermi level rises through the gap, the defect's charge goes from +2 to 0. (+2/0) lies 2.23 eV above the valence-band top and 1.66 eV below the conduction-band bottom. It takes more than one electron at once (negative U), and there the charge +1 lies 0.39 eV higher with its electron self-trapped (and its self-interaction taken out).", "At a charge of +2, its 4 nearest Dy (at first 2.41 Å away) move about 0.2 Å outwards, its 8 nearest O (at first 2.88 Å away) move about 0.15 Å inwards, and its 2 nearest Ba (at first 2.93 Å away) move about 0.1 Å outwards. At a charge of 0, one O atom nearby moves 2.7 Å, into the empty site (so that the vacancy is then on that atom's site), and then has 4 Dy at 2.37 to 2.48 Å, 3 O at 2.81 to 2.85 Å and 2 Ba at 2.87 to 3.06 Å.", "Formation energy, not settled: 1.95 eV with the Fermi level in mid-gap (−1.94 eV at the valence-band top and 2.51 eV at the conduction-band bottom), under the conditions of growth that favour the defect most, with a chemical potential, counted from the element at 0 K, of −1.53 eV for O, in equilibrium with elemental Pd, solid Dy₂O₃ from the Materials Project and solid Ba₂PdO₃ from the Materials Project. Under the conditions that favour it least, it costs 0.43 eV more. Where the energy is below zero, the defect would form until it had moved the Fermi level.", "At a charge of +1 the defect can capture a hole from the valence-band top, which frees 2.61 eV. Its luminescence isn't settled, since its levels aren't, so these numbers are only for information. The atoms then move, by 1.9 amu^½ Å in mass-weighted distance, and give 0.87 eV to phonons, so the emission peaks at 1.74 eV. Of that relaxation, 0.24 eV is the correction for the cell's size, mostly for the ions' polarisation beyond it. The motion and its forces are only those within the cell. By the forces that set off that motion, the phonons' mean energy is 66 meV, and so the Huang–Rhys factor is 13. That makes the band 0.57 eV wide at half its height in the cold, and 0.61 eV at 300 K. The two states' parabolas cross 0.87 eV up, which is the classical barrier to capture without light. Any error in HSE06's gap passes into these energies. This capture is at the level (+2/+1), 2.61 eV above the valence-band top and 1.28 eV below the conduction-band bottom. That isn't among the levels above, since the state at a charge of +1 misses being stable by 0.39 eV where it comes nearest. In that state the electron traps itself. 53% of its orbital is on one Pd, with 32% in all on four O nearby. The Pd's 4 bonds to O, of 2.01 Å, lengthen by between 0.10 and 0.12 Å.", "At a charge of 0 at least one starting structure didn't settle, or rearranged the whole cell, and is left out. No run was made at a negative charge, since the search stops where PBEsol shows no level of the defect's own for more electrons, so such a state isn't ruled out.", "At a charge of 0 the vacancy has moved from the site that is named to a neighbouring one, which may be of another kind. Only the nearest neighbours are listed, so longer bonds may be left out."]}, "run_times": {"this_property": ["Our DFT code, r²SCAN single point (18 atoms, 36 k-points): 13 s on 4 vCPUs (Intel Xeon).", "Our DFT code, HSE06 single point with band energies (18 atoms, 36 k-points, bands at 6 k-points): 2.6 min on 16 vCPUs (Intel Xeon).", "Our DFT code, r²SCAN single point with band energies (18 atoms, 5×5×5 k-mesh, bands at 4 k-points): 21 s on 4 vCPUs (Intel Xeon).", "Our DFT code, r²SCAN DFPT Γ-point phonons, permittivity and Born charges with their ground state (18 atoms, 54 k-points, 96-point k-mesh for the field's response in a reduced basis): 4.4 min on 16 vCPUs (AMD EPYC).", "pydefect, finite-size charge corrections, 11 runs: 2 to 4 s each on 4 vCPUs, summing to 28 s.", "Its runs, timed or not, include those on the perfect crystal, and any on an element, but not those behind its hull of competing phases."]}}